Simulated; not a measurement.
{"title": "AsHC(CH₃)₃* → AsH* + H* + CH₂C(CH₃)₂(g), at two bonded surface atoms (Ga–AsHC(CH₃)₃ and P–H) on GaP(110)", "sort": "β-hydride elimination", "process": "epitaxy on GaP from the vapour, or its doping, pretreatment or contamination", "equation": "AsHC(CH₃)₃* → AsH* + H* + CH₂C(CH₃)₂(g)", "surface": "GaP(110): unreconstructed, and the face of cleavage rather than the usual one of growth. It is clean but for the reacting site. The site is two bonded surface atoms (Ga and P), of which the first bears AsHC(CH₃)₃ and the second H. In the equation, * marks a group on the surface.", "series": [{"series": "β-hydride elimination, as the crystal changes (reaction: AsHC(CH₃)₃* → AsH* + H* + CH₂C(CH₃)₂(g); face: (110); cover of the other sites: none; site: two bonded surface atoms; other atom's group: H)", "what_changes": "the crystal", "here": "GaP, at two bonded surface atoms (Ga–AsHC(CH₃)₃ and P–H)"}, {"series": "β-hydride elimination, as the reaction changes (crystal: GaP; face: (110); cover of the other sites: none; site: two bonded surface atoms; other atom's group: H)", "what_changes": "the reaction", "here": "AsHC(CH₃)₃* → AsH* + H* + CH₂C(CH₃)₂(g), at two bonded surface atoms (Ga–AsHC(CH₃)₃ and P–H)"}], "method": {"slab": "The slab has 5 atomic layers, and was built at the bulk's r²SCAN+rVV10 lattice constants. Its lowest layer is held, as is the underside's ending of H. The top's reconstruction and cover were chosen, and weren't tested against others. For this record DFT relaxed all but the 24 held atoms of the slab's 88 (Ga₃₀AsP₃₀C₄H₂₃), in a periodic cell of 11.53 by 10.87 Å at 90° (1.25 nm²) that is 27.5 Å high.", "dft": "Plane-wave PAW DFT in our DFT code, with a cutoff of 510 eV (around which the plane waves fade out), a 2×2 mesh of k-points shifted from Γ by 0.5 and 0.5 of a step, Gaussian smearing of 0.02 eV and a dipole correction. Each gas is one molecule in a box, at the same cutoff. Structures were converged on r²SCAN+rVV10's own forces, to 0.03 eV/Å unless a doubt says otherwise, by our optimiser, in which a learned potential only chooses the next point. Each energy is then a single point with a search for lower electronic states, magnetic ones included. The values in HSE06-D3(BJ), rev-vdW-DF2 and RPBE are such single points on r²SCAN+rVV10's structures, and not those methods' own minima or saddles. RPBE has no dispersion term, so can put a state that dispersion binds, as it does a large adsorbed molecule, far too high.", "search": "Paths were searched with the potential PET-MAD (PET-MAD-S 1.6, learned from r²SCAN without spin), with D3(BJ) added. From 9 choices of reacting atoms it relaxed 108 poses with the bonds half made, tried to climb from 14 of them to saddles, and drove the bonds from 10 other starts, and found 5 paths, repeats included. The choices were of these sorts: the group's β H atom goes to a surface P atom that is three or more bonds from its site; the group's β H atom goes to a surface P atom that is bonded to its site. 2 of the lowest paths were then tried in DFT. The record gives one that runs downhill from the gas if there is one, and otherwise the lowest, preferring those without side reactions. Each saddle has a negative curvature in DFT, and was followed down on both sides. A lower path, or another reaction altogether, may exist.", "zero_point_terms": "They are harmonic, from the vibrations of 19 atoms at and around the reacting bonds, with all the others held. Each is for r²SCAN+rVV10's own states, and needn't suit a method whose value is between others.", "warnings": "The optimiser's points go through the program's interface for dynamics, which can warn of a trajectory's energy whenever the search jumps to an unrelated structure. A real change of electronic state at a given structure shows against its single point, and is then listed as a doubt."}, "known_errors": ["Too few measurements were found to check this sort of step. Against 2 barriers to ethylene's leaving from ethyl groups on Si(001), with and without Ge, with zero-point terms added and the lowest of our mechanisms for each, r²SCAN+rVV10 was off by 0.06 eV on average (3% of their mean size), and too high in 1. On the same structures the error was 0.17 eV (9%) in HSE06-D3(BJ), 0.16 eV (8%) in rev-vdW-DF2, 0.59 eV (31%) in RPBE. Both references rest on desorption peaks with an assumed prefactor, and are uncertain by about 15%.", "In 94 random steps of this kind, a second search with two to four times the tries found a path more than 0.1 eV lower, or one with no barrier, in 6, where barriers averaged 1.0 eV. Six slower ones hadn't ended, and neither search can find a mechanism that wasn't among its routes.", "On our structures, mostly of non-metals, VASP's single points repeated 133 of r²SCAN+rVV10's barriers to 0.008 eV on average (1% of their mean size), and 159 reaction energies to 0.012 eV (1%). A finer k-mesh moved such values by under 0.01 eV on average (under 1%), and by 0.17 eV at most.", "Energies are electronic ones, extrapolated to no smearing, with no zero-point, thermal or entropy terms and no spin–orbit coupling. They hold for this slab and coverage, and the slab's size wasn't varied for this case."], "doubts": ["Some of these results are doubtful; see the notes after them."], "reacting_bonds": {"site_and_mechanism": "the group's β H atom goes to a surface P atom that is bonded to its site", "bonds_to_form": ["H83–P3"], "bonds_to_break": ["C80–H83", "As74–C75"], "bonds_free_to_break_or_stay": ["As74–C80"]}, "outcome": "One saddle was found on the path.", "values": [{"quantity": "barrier", "definition": "The energy of the saddle less that of the surface before the step.", "eV": {"r²SCAN+rVV10": 2.56, "HSE06-D3(BJ)": 2.75, "rev-vdW-DF2": 2.4, "RPBE": 2.32}, "agreement": "The slab's 3 methods with dispersion span 0.35 eV, or 14% of r²SCAN+rVV10's value.", "zero_point_term_to_add_eV": {"r²SCAN+rVV10": -0.24}}, {"quantity": "reverse barrier", "definition": "The energy of the saddle less that of the path's end.", "eV": {"r²SCAN+rVV10": 0.82, "HSE06-D3(BJ)": 0.93, "rev-vdW-DF2": 0.76, "RPBE": 0.57}, "agreement": "The slab's 3 methods with dispersion span 0.17 eV, or 21% of r²SCAN+rVV10's value.", "zero_point_term_to_add_eV": {"r²SCAN+rVV10": -0.09}}, {"quantity": "reaction energy", "definition": "The energy of the products apart less that of the surface before the step. It's negative where the step releases energy. The surface after was relaxed from this path's end, and may not be in its lowest form.", "eV": {"r²SCAN+rVV10": 2.31, "HSE06-D3(BJ)": 2.46, "rev-vdW-DF2": 2.12, "RPBE": 1.56}, "agreement": "The slab's 3 methods with dispersion agree on the sign, and span 0.34 eV, or 15% of r²SCAN+rVV10's value. RPBE, without dispersion, has the same sign as r²SCAN+rVV10.", "zero_point_term_to_add_eV": {"r²SCAN+rVV10": -0.19}}, {"quantity": "reaction energy to the lowest product found", "definition": "The same equation's energy, to the lowest product of a separate search over sites and conformers, which was built by rule and relaxed by DFT. No path to that product was calculated. This case's series take this value. Its route or site, before it relaxed: with the group's As atom in the trough, on three atoms of the surface. In it Ga5 is bonded to P17, P3, P2 and As74; Ga6 is bonded to P3, P1 and P18; P9 is bonded to Ga21, Ga12, As74 and Ga11; Ga11 is bonded to H78, P8, P23 and P9; As74 is bonded to H88, P9 and Ga5; H78 is bonded to Ga11.", "eV": {"r²SCAN+rVV10": 1.0, "HSE06-D3(BJ)": 1.08, "rev-vdW-DF2": 0.89, "RPBE": 0.39}, "agreement": "The slab's 3 methods with dispersion agree on the sign, and span 0.19 eV, or 19% of r²SCAN+rVV10's value. RPBE, without dispersion, has the same sign as r²SCAN+rVV10."}, {"quantity": "reaction energy before anything leaves", "definition": "The energy of the path's end less that of the surface before the step.", "eV": {"r²SCAN+rVV10": 1.75, "HSE06-D3(BJ)": 1.82, "rev-vdW-DF2": 1.64, "RPBE": 1.75}, "agreement": "The slab's 3 methods with dispersion agree on the sign, and span 0.18 eV, or 10% of r²SCAN+rVV10's value. RPBE, without dispersion, has the same sign as r²SCAN+rVV10.", "zero_point_term_to_add_eV": {"r²SCAN+rVV10": -0.15}}, {"quantity": "desorption energy of what leaves", "definition": "The energy of the products apart less that of the path's end. It includes the surface's relaxation afterwards, and no barrier to it was searched for.", "eV": {"r²SCAN+rVV10": 0.57, "HSE06-D3(BJ)": 0.65, "rev-vdW-DF2": 0.48, "RPBE": -0.19}, "agreement": "The slab's 3 methods with dispersion agree on the sign, and span 0.17 eV, or 30% of r²SCAN+rVV10's value. RPBE, without dispersion, has the opposite sign to r²SCAN+rVV10.", "zero_point_term_to_add_eV": {"r²SCAN+rVV10": -0.04}}], "rate_constants": {"about": "log₁₀ of rates in s⁻¹ over one saddle at one site, by harmonic transition-state theory. Each takes its method's energies, and r²SCAN+rVV10's quantum vibrations of the atoms that the zero-point terms cover, with those under 50 cm⁻¹ raised to that. The spread is that of the methods with dispersion. It isn't the whole error, since tunnelling, other paths, anharmonic motion and the other atoms' entropy are left out. None is given where a barrier is too low for the theory, or from a molecule that the method binds by under 3kT. They haven't been checked against measurements, and aren't rates of growth or etching.", "tables": [{"of": "From the surface before the step over the saddle.", "rates": [{"celsius": 400, "log10_per_second": {"r²SCAN+rVV10": -3.1, "HSE06-D3(BJ)": -4.5, "rev-vdW-DF2": -1.9, "RPBE": -1.3}, "spread_in_decades": 2.6}, {"celsius": 550, "log10_per_second": {"r²SCAN+rVV10": 0.2, "HSE06-D3(BJ)": -1.0, "rev-vdW-DF2": 1.2, "RPBE": 1.7}, "spread_in_decades": 2.2}, {"celsius": 700, "log10_per_second": {"r²SCAN+rVV10": 2.5, "HSE06-D3(BJ)": 1.5, "rev-vdW-DF2": 3.3, "RPBE": 3.8}, "spread_in_decades": 1.8}]}, {"of": "Backwards from the path's end over the saddle. The molecule can desorb instead, so this doesn't rank gases by how readily they react.", "rates": [{"celsius": 400, "log10_per_second": {"r²SCAN+rVV10": 7.3, "HSE06-D3(BJ)": 6.5, "rev-vdW-DF2": 7.8, "RPBE": null}, "spread_in_decades": 1.3}, {"celsius": 550, "log10_per_second": {"r²SCAN+rVV10": 8.4, "HSE06-D3(BJ)": 7.7, "rev-vdW-DF2": 8.7, "RPBE": null}, "spread_in_decades": 1.0}, {"celsius": 700, "log10_per_second": {"r²SCAN+rVV10": 9.1, "HSE06-D3(BJ)": 8.5, "rev-vdW-DF2": 9.4, "RPBE": null}, "spread_in_decades": 0.9}]}]}, "states": {"about": "All of these are r²SCAN+rVV10's, unless a key names another method. An atom's number is its place in the cell, and a bonded neighbour is any atom within about 1.3 times the sum of the covalent radii, which at a saddle can be a mere contact. Energies count from the surface before the step, with any arriving gas far away. An imaginary wavenumber is from DFT's curvature along a direction that the optimiser's model gave, so its size is a lower limit. Stiff vibrations are the harmonic ones above 1300 cm⁻¹, of the atoms around the reacting bonds alone. Atoms' moments are Hirshfeld's. A slab's gap and edges are those of the whole thin slab at its k-points, surface states and underside included, so they aren't the material's own. Those points omit Γ, so they can overstate even the slab's gap, and serve only to compare states. Where a molecule has no bound empty level, its LUMO is a state of its box. The dipole is the whole cell's, and is positive where its positive end is on top.", "in_order": [{"state": "the surface before the step", "is": "a minimum", "energy_eV": 0.0, "lengths_Å": {"H83–P3": 2.98, "C80–H83": 1.09, "As74–C75": 2.02, "As74–C80": 2.89}, "bonded_neighbours_Å": {"P3": "Ga6 2.29, Ga15 2.34, Ga5 2.37", "As74": "H88 1.52, C75 2.02, Ga5 2.45", "C75": "C84 1.52, C80 1.53, C76 1.53, As74 2.02", "C80": "H83 1.09, H82 1.09, H81 1.10, C75 1.53", "H83": "C80 1.09"}, "bader_charges_e": {"P3": -0.82, "As74": 0.27, "C75": -0.18, "C80": 0.03, "H83": -0.01}, "gap_eV": {"r²SCAN+rVV10": 1.8, "HSE06-D3(BJ)": 2.28}, "band_edges_from_the_vacuum_eV": {"r²SCAN+rVV10": {"highest_filled": -5.4, "lowest_empty": -3.6}, "HSE06-D3(BJ)": {"highest_filled": -5.68, "lowest_empty": -3.4}}, "dipole_e_Å": -0.06}, {"state": "the path's start", "is": "a minimum", "energy_eV": -0.01, "lengths_Å": {"H83–P3": 3.29, "C80–H83": 1.09, "As74–C75": 2.03, "As74–C80": 2.99}}, {"state": "the saddle", "is": "a saddle", "energy_eV": 2.56, "lengths_Å": {"H83–P3": 1.75, "C80–H83": 1.33, "As74–C75": 3.49, "As74–C80": 4.17}, "angles_deg": {"C80–H83–P3": 176}, "imaginary_wavenumber_per_cm": 813, "bonded_neighbours_Å": {"P3": "H83 1.75, Ga6 2.28, Ga15 2.32, Ga5 2.36", "As74": "H88 1.53, Ga5 2.33", "C75": "C80 1.39, C84 1.49, C76 1.49", "C80": "H81 1.09, H82 1.09, H83 1.33, C75 1.39", "H83": "C80 1.33, P3 1.75"}, "bader_charges_e": {"P3": -0.76, "As74": -0.21, "C75": 0.01, "C80": -0.11, "H83": 0.15}, "gap_eV": {"r²SCAN+rVV10": 0.41, "HSE06-D3(BJ)": 0.7}, "dipole_e_Å": 0.05}, {"state": "the path's end", "is": "a minimum", "energy_eV": 1.75, "lengths_Å": {"H83–P3": 1.41, "C80–H83": 3.54, "As74–C75": 5.8, "As74–C80": 6.4}, "bonded_neighbours_Å": {"P3": "H83 1.41, Ga6 2.31, Ga15 2.35, Ga5 2.43", "As74": "H88 1.53, Ga5 2.31", "C75": "C80 1.35, C76 1.49, C84 1.49", "C80": "H81 1.09, H82 1.09, C75 1.35", "H83": "P3 1.41"}, "bader_charges_e": {"P3": -0.1, "As74": -0.2, "C75": -0.01, "C80": -0.15, "H83": -0.49}, "gap_eV": {"r²SCAN+rVV10": 0.38, "HSE06-D3(BJ)": 0.63}, "dipole_e_Å": -0.15}, {"state": "the surface after the step", "is": "a minimum", "lengths_Å": {"H83–P3": 1.42}, "stiff_vibrations_per_cm": [2112, 2403], "bonded_neighbours_Å": {"P3": "H83 1.42, Ga6 2.31, Ga15 2.36, Ga5 2.42", "As74": "H88 1.53, Ga5 2.32", "H83": "P3 1.42"}, "bader_charges_e": {"P3": -0.11, "As74": -0.11, "H83": -0.48}, "moments_muB": {"cell": 0.0, "As74": -0.28}, "gap_eV": {"r²SCAN+rVV10": 0.17, "HSE06-D3(BJ)": 0.42}, "band_edges_from_the_vacuum_eV": {"r²SCAN+rVV10": {"highest_filled": -4.32, "lowest_empty": -4.15}, "HSE06-D3(BJ)": {"highest_filled": -4.54, "lowest_empty": -4.13}}, "dipole_e_Å": -0.43}, {"state": "the leaving gas", "is": "a molecule of C₄H₈", "bonded_neighbours_Å": {"C75": "C80 1.33, C84 1.50, C76 1.50", "C80": "H82 1.08, H81 1.08, C75 1.33"}, "bader_charges_e": {"C75": -0.01, "C80": -0.05}, "homo_lumo_gap_eV": {"r²SCAN+rVV10": 5.79, "HSE06-D3(BJ)": 6.18}}]}, "structures": {"about": "Positions in Å of the reacting groups and the atoms that hold them, with the vacuum along +z. The slab is periodic in its plane, so two bonded atoms may be printed a cell apart. The minima and saddles are r²SCAN+rVV10's.", "the path's start": "P3 7.69 1.10 15.17; Ga5 5.95 2.69 15.13; Ga6 9.58 2.25 14.60; Ga15 7.69 -0.01 13.12; As74 5.92 4.13 17.11; C75 5.17 2.90 18.54; C76 3.65 2.93 18.42; H77 3.19 2.37 19.24; H78 3.26 3.95 18.46; H79 3.31 2.48 17.48; C80 5.69 1.47 18.47; H81 6.78 1.44 18.53; H82 5.28 0.88 19.30; H83 5.40 0.98 17.54; C84 5.59 3.53 19.87; H85 5.17 2.96 20.70; H86 6.68 3.54 19.98; H87 5.23 4.56 19.96; H88 7.37 3.75 17.38", "the saddle": "P3 7.68 1.27 14.94; Ga5 5.88 2.77 15.24; Ga6 9.67 2.31 14.56; Ga15 7.69 -0.07 13.04; As74 5.96 3.38 17.48; C75 6.91 0.19 18.51; C76 5.48 -0.20 18.63; H77 5.41 -1.01 19.38; H78 4.86 0.62 18.97; H79 5.08 -0.60 17.70; C80 7.71 -0.40 17.53; H81 8.79 -0.39 17.70; H82 7.33 -1.30 17.06; H83 7.69 0.37 16.44; C84 7.51 1.01 19.59; H85 7.77 0.33 20.42; H86 8.43 1.49 19.28; H87 6.82 1.75 19.98; H88 7.48 3.40 17.36", "the path's end": "P3 7.66 1.35 14.80; Ga5 5.81 2.83 15.31; Ga6 9.73 2.35 14.53; Ga15 7.70 -0.10 12.96; As74 5.93 3.62 17.47; C75 8.83 -1.40 17.75; C76 7.48 -1.94 18.06; H77 7.23 -1.77 19.11; H78 6.71 -1.39 17.49; H79 7.39 -3.00 17.85; C80 9.82 -2.17 17.25; H81 10.82 -1.78 17.11; H82 9.70 -3.25 17.25; H83 7.87 0.44 15.86; C84 9.06 0.03 18.13; H85 9.23 0.07 19.21; H86 9.94 0.45 17.64; H87 8.19 0.66 17.94; H88 7.45 3.46 17.36"}, "notes_on_the_results": {"doubts": ["Another proposed path, which might be lower, came to nothing in DFT. It reacted in another way first."]}, "run_times": ["relaxations with the learned potential PET-MAD and D3(BJ) (88 atoms): 41 s on 8 vCPUs (AMD EPYC).", "search for the step's paths with the learned potential PET-MAD and D3(BJ) (88 atoms): 1,837 s on 16 vCPUs (AMD EPYC).", "r²SCAN+rVV10 relaxation in our DFT code, with the learned potential PET-MAD choosing the steps, 12 runs (76 to 88 atoms): 79 to 1,039 s each on 16 vCPUs (AMD EPYC, AMD EPYC 9755, Intel Xeon).", "r²SCAN+rVV10 single point in our DFT code, with a search for lower electronic states, 15 runs (76 to 88 atoms): 82 to 994 s each on 16 vCPUs (AMD EPYC, AMD EPYC 9755, Intel Xeon).", "r²SCAN+rVV10 search for saddles and their ends in our DFT code, with the learned potential PET-MAD choosing the steps (88 atoms): 5,028 s on 16 vCPUs (Intel Xeon).", "search for the lowest product with the learned potential PET-MAD and D3(BJ), 2 runs (88 atoms): 214 to 581 s each on 16 vCPUs (Intel Xeon).", "r²SCAN+rVV10 relaxation of a molecule in our DFT code, with the learned potential PET-MAD choosing the steps (12 atoms): 57 s on 8 vCPUs (Intel Xeon).", "r²SCAN+rVV10 single point of a molecule in our DFT code, with a search for lower electronic states (12 atoms): 86 s on 8 vCPUs (Intel Xeon).", "rev-vdW-DF2 single point in our DFT code, with a search for lower electronic states, 2 runs (76 to 88 atoms): 165 to 190 s each on 16 vCPUs (AMD EPYC 9755, Intel Xeon).", "RPBE single point in our DFT code, with a search for lower electronic states, 2 runs (76 to 88 atoms): 99 to 123 s each on 16 vCPUs (AMD EPYC 9755, Intel Xeon).", "HSE06-D3(BJ) single point in our DFT code, with a search for lower electronic states (76 atoms): 1,598 s on 16 vCPUs (AMD EPYC 9755).", "ωB97M-V single point in our DFT code, with a search for lower electronic states (76 atoms): 3,245 s on 16 vCPUs (AMD EPYC 9755).", "rev-vdW-DF2 single point of a molecule in our DFT code, with a search for lower electronic states (12 atoms): 40 s on 8 vCPUs (Intel Xeon).", "RPBE single point of a molecule in our DFT code, with a search for lower electronic states (12 atoms): 24 s on 8 vCPUs (Intel Xeon).", "HSE06-D3(BJ) single point of a molecule in our DFT code, with a search for lower electronic states (12 atoms): 19 s on 8 vCPUs (AMD EPYC).", "HSE06-D3(BJ) single point in our DFT code, with a search for lower electronic states (88 atoms): 26 s on one H100.", "rev-vdW-DF2 single points on 3 structures in our DFT code, with a search for lower electronic states (88 atoms): 874 s on 16 vCPUs (Intel Xeon).", "RPBE single points on 3 structures in our DFT code, with a search for lower electronic states (88 atoms): 686 s on 16 vCPUs (Intel Xeon).", "HSE06-D3(BJ) single points on 3 structures in our DFT code, with a search for lower electronic states (88 atoms): 60 s on one H100.", "r²SCAN+rVV10 force constants by finite differences in our DFT code, 4 runs (76 to 88 atoms): 1,419 to 2,257 s each on 16 vCPUs (AMD EPYC, Intel Xeon).", "r²SCAN+rVV10 force constants by finite differences in our DFT code (12 atoms): 610 s on 8 vCPUs (Intel Xeon)."]}